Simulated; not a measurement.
{"formula": "Ti6Rh5Ga", "space_group": "Immm", "property": "electric field gradients and quadrupole couplings", "method": {"name": "r²SCAN", "program": "dft", "known_error": "In our tests on 74 crystals, none a known magnet or with a U, 83 quadrupole couplings lay typically 10% from the measured ones, but small ones can be far off, and in four salts with nearly degenerate d orbitals Fe's Mössbauer splittings were mostly 1.6 to 3 times too large."}, "notes": ["The gradients are for atoms at rest. Vzz is the tensor's principal value of largest size. A coupling is the size of eQVzz/h, for the isotope's tabulated quadrupole moment Q (Stone, IAEA, INDC(NDS)-0833, 2021). A site's number counts its element's sites in the structure's order.", "The gradients are those of the magnetic state, whose order, uneven filling of the orbitals or slight distortion can give a site a gradient or an asymmetry that the structure's symmetry forbids. Where it makes a site's atoms differ, the largest is given. An NQR line leaves out the hyperfine field of that order, which would split it."], "caution": "Some of these results are doubtful; see the notes after them.", "structure": {"cell": {"a": 4.099, "b": 7.079, "c": 12.271}, "sites": [["Ti", "4g", 0, 0.2416, 0], ["Ti", "8l", 0, 0.2554, 0.3315], ["Rh", "2b", 0, 0.5, 0.5], ["Rh", "4i", 0, 0, 0.17], ["Rh", "4j", 0.5, 0, 0.3396], ["Ga", "2c", 0.5, 0.5, 0]], "relaxed_in": "r²SCAN", "starting_structure": "a calculated one from the Alexandria database"}, "values": {"sites": {"Ti1": {"Vzz_1e21_V_per_m2": 1.16, "asymmetry": 0.28, "isotope": "49Ti", "quadrupole_coupling_size_MHz": 6.94, "highest_NQR_line_MHz": 1.48}, "Ti2": {"Vzz_1e21_V_per_m2": 0.68, "asymmetry": 0.8, "isotope": "49Ti", "quadrupole_coupling_size_MHz": 4.06, "highest_NQR_line_MHz": 0.811}, "Rh1": {"Vzz_1e21_V_per_m2": 1.73, "asymmetry": 0.36}, "Rh2": {"Vzz_1e21_V_per_m2": 4.67, "asymmetry": 0.18}, "Rh3": {"Vzz_1e21_V_per_m2": 0.5, "asymmetry": 0.92}, "Ga": {"Vzz_1e21_V_per_m2": -2.9, "asymmetry": 0.08, "Vzz_axis": "along b", "isotope": "69Ga", "quadrupole_coupling_size_MHz": 12.0, "highest_NQR_line_MHz": 6.01}}}, "ground_state": {"method": "r²SCAN", "program": "dft", "energy_above_hull_meV_per_atom": 65, "magnetic_order": "antiferromagnetic"}, "notes_on_the_results": {"notes": ["By Löwdin's projections, Ga's p orbital along the axis of Vzz holds 1.00 electrons, and the two across it 0.95 each on average. These counts move charge from anions to cations, so they compare only between sites with like neighbours, and to about 0.03 electron. In our tests an imbalance of under 0.2 electron followed the gradient poorly.", "At Ti1, Ti2, Rh1, Rh2 and Rh3, a coarser mesh of k-points may change the gradient by up to a quarter, or by 0.04 × 10²¹ V/m² where it is small.", "Where the asymmetry is near 1, Vzz's sign and axis say little.", "The remaining notes are on the crystal's structure and ground state.", "DFT often gives a metal weak moments that the real one lacks, so this one's may not be real."]}, "run_times": {"this_property": ["r²SCAN single point with electric field gradients, 2 runs (12 atoms, spin-polarised): 61 s (480 k-points) and 1.9 min (1,080 k-points) on 16 vCPUs (AMD EPYC).", "r²SCAN single point (12 atoms, 480 k-points, spin-polarised): 73 s on 16 vCPUs (AMD EPYC).", "Together these used 67 vCPU-minutes."]}}